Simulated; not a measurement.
{"formula": "Cu2CdGeSeS3", "space_group": "Cm", "property": "refractive index and optical absorption", "method": {"name": "r²SCAN by independent particles, moved to HSE06's gap, without excitons, local fields, phonons or spin–orbit coupling", "program": "dft", "known_error": "In our tests on 54 crystals with direct gaps over 1.2 eV, it missed the refractive index measured below the gap by 3% on average, while Abbe numbers were about a quarter too high, and absorption near the edge was often only half the measured."}, "notes": ["The onsets share the error of HSE06's gap. In our tests on 80 compounds of Cu or Ag, HSE06 missed the measured gap by 0.35 eV on average, and was usually too narrow.", "The remaining notes are on the crystal's structure and ground state.", "r²SCAN puts Cu's and Ag's filled d levels too high, so such a compound's gap is typically 0.6 to 1.1 eV too narrow, and can close."], "caution": "Some of these results are doubtful; see the notes after them.", "values": {"refractive_index_at_long_wavelengths": 2.76, "electronic_permittivity": 7.64, "refractive_index_at_589_nm": 3.07, "refractive_index_at_589_nm_by_polarisation": {"at 7° from a": 3.01, "along b": 3.02, "nearly perpendicular to the ab plane": 3.16}, "birefringence_at_long_wavelengths": 0.134, "birefringence_at_589_nm": 0.149, "abbe_number": null, "onset_of_direct_absorption_at_1_per_μm_eV": 1.44, "onset_above_band_gap_eV": 0.03, "onset_of_direct_absorption_at_10_per_μm_eV": 2.39, "direct_absorption_at_589_nm_per_μm": 6.3, "efficiency_of_an_ideal_solar_cell_0.5_μm_thick_by_direct_absorption_percent": 31.7}, "structure": {"cell": {"a": 7.873, "b": 7.861, "c": 6.582, "beta": 126.18}, "sites": [["Cu", "4b", 0, 0.2353, 0], ["Cd", "2a", 0.4908, 0, 0.4777], ["Ge", "2a", 0.9836, 0, 0.4828], ["Se", "2a", 0.3569, 0, 0.7619], ["S", "2a", 0.8913, 0, 0.7487], ["S", "4b", 0.3561, 0.2742, 0.2184]], "relaxed_in": "r²SCAN", "starting_structure": "a calculated one from the Open Quantum Materials Database"}, "ground_state": {"method": "r²SCAN", "program": "dft", "energy_above_hull_meV_per_atom": 14, "magnetic_order": "none"}, "notes_on_the_results": {"notes": ["Every transition is moved up by 0.80 eV, which makes the least direct gap 1.41 eV, as in HSE06. That is also its band gap.", "The transition across r²SCAN's least direct gap, at Γ, is allowed: its Kane energy 2|p|²/m is 2.5 eV, as a mean over polarisations. That is summed over the 2 transitions within about 0.03 eV of the lowest. Another strong transition lies only 0.04 eV higher, and isn't counted.", "The polarisations' onsets lie close together: their spread, from where one reaches 1 per μm to where all do, is 0.04 eV.", "Up to 8 eV, the mean ε₂, smoothed, has peaks of 5.4 at 2.8 eV, 8.8 at 5.3 eV and 8.9 at 6.5 eV.", "Light of 589 nm lies above the direct gap, so the index there is the real part of a complex one, which we haven't tested and which can change fast with the wavelength. The mean index rises by 0.2139 from 656 to 486 nm, for an Abbe number of 9.7, which doesn't count, since the crystal absorbs at or near those wavelengths.", "Sunlight (AM1.5G) offers 32.4 mA/cm² above the band gap of 1.41 eV, of which a film 500 nm thick on a mirror, with no reflection at its front, absorbs 30.9. With only the radiative loss of a perfect absorber with that gap, a film's efficiency would be 31.7%. That is as uncertain as the absorption near the edge.", "The shift exceeds the gap that it corrects, so the strength of the absorption near the edge is uncertain."]}, "run_times": {"this_property": ["HSE06 single point with band energies (8 atoms, 100 k-points, bands at 2 k-points): 52 s on 16 vCPUs (AMD EPYC).", "r²SCAN single point with independent-particle optics, 2 runs (8 atoms, 200 k-points): 31 s (1 k-point for the optics, 12 empty bands) and 9.5 min (32 empty bands) on 4 vCPUs (AMD EPYC).", "Together these used 54 vCPU-minutes."]}}